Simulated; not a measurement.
{"material": "amorphous SiO₂/largely crystalline HfO₂ with an oxide layer of 75% B and 25% Pm", "family": "dipole layers between amorphous silica and largely crystalline hafnia", "design": {"dopant": "B", "codopant": "Pm", "share": 25}, "added_cations_1e14_per_cm2": {"B": 5.44, "Pm": 1.81}, "method": "Learned potentials made this structure. NEP89 quenched the two films, and PET-MAD relaxed them, and then, with every mass set to 25 u, melted the middle of the stack at 5000 K, held it at 3200 K for 4.5 ps, cooled it to 1400 K in 9 ps and then to 100 K, and relaxed it. r²SCAN in our DFT code at 500 eV (PAW, Γ point, dipole correction) then relaxed it for up to 12 steps, towards 0.12 eV/Å. Atoms tagged 0 stayed where the potentials put them, and those tagged 2 moved as one body. The undoped stacks' and crystalline oxides' values were calculated beforehand in our DFT code, with the same PAW files. A threshold shift is the vacuum step of a blank, which is the same stack with a layer of HfO₂, less this stack's. The learned potential is poor for open 4f shells, so it melted La in place of Pm, and only the DFT relaxation tells the two apart. There Pm is trivalent, with its 4f electrons held in the core, so their levels are left out of the gap.", "check_against_measurements": "This method missed its check: for six elements, differences between mean shifts were 0.32 V off, where 0.25 was allowed and predicting no change gives 0.44. That supports a large change's direction, and not its size. The other quantities are unchecked. No measured shift was compared for B. No measured shift was compared for Pm.", "limits": "There is no silicon channel, gate metal or fixed charge, and the layer was put at the interface by hand. The potentials have no explicit long-range electrostatics. PET-MAD's energies favour large dipoles more than r²SCAN's do, so it probably exaggerates differences between layers. The slab's free faces can set its gap. The melt's height is fixed by an assumed volume for each oxide, which the added thickness mostly repeats.", "note": "This is one small glass. Its step scatters from glass to glass by 0.6 to 1.2 V, depending on the layer, so only the mean of many is a prediction. A state's shares are as our DFT code divides it among the atoms, and another division would give other shares.", "caution": "Some of these results are doubtful; see the notes after them.", "zero_of_the_shifts": "The blank only adds HfO₂ to HfO₂, which should shift nothing, yet its vacuum step lies 0.26 ± 0.05 V from that of the stack with no layer, for an unknown cause. So the zero of these shifts is unsure by about that much, and those from the blank were mostly more negative than the measured ones.", "threshold_shift_of_all_cells_V": {"mean": -0.311, "standard_error": 0.077, "cells": 128, "mean_from_the_stack_with_no_layer": -0.047}, "r2SCAN": {"vacuum_step_hafnia_less_silica_eV": -0.658, "slab_gap_eV": 4.487, "highest_filled_state_shares": {"O": 0.95, "Si": 0.0, "Hf": 0.05, "B": 0.0, "Pm": 0.0}, "lowest_empty_state_shares": {"O": 0.39, "Si": 0.0, "Hf": 0.61, "B": 0.0, "Pm": 0.0}, "threshold_shift_V": -0.293, "largest_force_left_eV_per_angstrom": 1.696, "dopants": {"B": {"effective_coordination_number": 2.63, "oxygen_bond_angstrom": 1.34, "share_of_its_oxygens_on_Si": 0.06, "share_of_its_oxygens_on_Hf": 0.69}, "Pm": {"effective_coordination_number": 5.88, "oxygen_bond_angstrom": 2.397, "share_of_its_oxygens_on_Si": 0.08, "share_of_its_oxygens_on_Hf": 0.58}}, "Si_O_Si_bridges": 48, "oxygens_on_one_Si": 1, "O_O_bonds": 0}, "structure_from_the_learned_potentials": {"cell_angstrom": [10.5, 10.5, 29.0], "elements": "O O O O Si O O Si O O O Si O O Si O O Si O O O O O O O O O O Si O Si O Si O O Si O Si O O O O Si O Si O O Si O O Si Si Si O O Si O O O O O Si Si O Si Si O Si Si Si O O O O O O O O O O Hf Hf Hf Hf Hf O Hf O O Hf Hf O O O O O O O O Hf O O O Hf Hf O Hf O O Hf Hf O Hf O O Hf O O O O O O Hf O O Hf Hf Hf O O Hf Hf Hf O Hf O O O O O O O O O B O B B O O O O O B O B O O O B Pm O O Pm", "tags": "01000010101100001000110010110110011101110110101010101000111111100011011021212121222121112212122222112212122111122221211112211211211122221111122111111111111111111111", "positions_angstrom": [[1.927, 1.31, 7.737], [7.725, 7.426, 11.827], [3.949, 4.829, 5.966], [0.362, 1.265, 5.616], [1.901, 1.433, 6.105], [4.692, 8.739, 5.482], [6.346, 5.538, 13.262], [2.369, 4.428, 6.096], [0.694, 1.238, 12.183], [0.579, 6.617, 7.54], [0.609, 6.449, 11.943], [4.813, 5.217, 12.862], [9.398, 4.539, 7.317], [5.057, 4.369, 8.167], [8.849, 8.543, 6.162], [2.846, 0.21, 5.59], [1.176, 9.034, 12.005], [0.757, 1.27, 8.854], [10.086, 7.746, 5.441], [2.122, 8.178, 5.961], [9.278, 9.854, 11.99], [8.88, 5.06, 11.628], [7.41, 8.107, 5.529], [7.438, 3.297, 8.542], [4.221, 8.91, 11.796], [5.612, 6.641, 6.776], [4.898, 7.821, 9.537], [2.475, 7.46, 10.364], [5.364, 5.053, 6.736], [0.689, 3.872, 12.012], [4.43, 2.497, 11.452], [6.166, 9.104, 7.6], [8.04, 3.655, 7.065], [2.848, 2.531, 11.182], [0.203, 5.134, 9.673], [8.94, 7.95, 9.263], [9.86, 1.13, 8.049], [0.289, 10.31, 11.519], [4.732, 1.05, 12.102], [0.707, 2.549, 9.819], [2.357, 2.89, 5.543], [8.017, 9.112, 9.905], [7.739, 5.999, 10.942], [6.804, 4.389, 6.255], [1.261, 2.525, 11.346], [1.598, 4.3, 7.552], [3.735, 5.288, 14.078], [5.981, 8.136, 6.292], [6.659, 9.857, 12.039], [1.528, 5.65, 5.341], [5.189, 10.167, 11.438], [9.491, 1.085, 6.462], [6.114, 3.882, 9.329], [8.904, 10.156, 6.01], [3.611, 9.394, 7.788], [0.962, 7.053, 6.023], [5.324, 2.719, 10.122], [10.396, 7.985, 9.958], [8.286, 6.495, 9.498], [0.708, 0.028, 9.935], [6.513, 5.027, 10.456], [7.935, 9.05, 11.516], [4.005, 7.578, 10.871], [8.875, 8.168, 7.736], [4.966, 9.235, 8.679], [0.256, 5.11, 8.055], [4.351, 6.242, 11.691], [10.463, 5.107, 11.277], [3.306, 9.262, 6.189], [1.054, 7.726, 11.05], [5.169, 10.37, 9.81], [8.444, 2.309, 6.242], [2.565, 6.613, 23.596], [4.331, 3.425, 17.933], [2.561, 1.364, 23.599], [7.009, 8.483, 18.761], [6.063, 9.053, 23.655], [2.513, 7.998, 19.731], [4.31, 1.403, 21.645], [9.592, 5.505, 20.022], [9.563, 5.242, 22.125], [4.313, 2.656, 23.229], [0.814, 7.905, 23.227], [6.106, 4.327, 18.121], [7.812, 7.906, 23.227], [4.945, 6.319, 17.813], [0.829, 6.78, 19.393], [4.651, 7.21, 15.075], [7.812, 1.406, 21.644], [0.813, 2.655, 23.228], [0.706, 1.718, 19.512], [2.564, 9.053, 23.659], [0.704, 4.644, 15.005], [0.814, 4.127, 21.839], [0.809, 1.404, 21.643], [2.563, 3.804, 23.657], [9.562, 6.61, 23.597], [7.81, 6.655, 21.642], [0.518, 5.567, 17.811], [5.362, 7.999, 16.732], [6.061, 6.612, 23.597], [9.563, 3.801, 23.65], [3.498, 9.2, 16.654], [2.565, 10.492, 22.13], [7.8, 1.625, 19.434], [6.063, 1.363, 23.599], [6.063, 5.242, 22.126], [6.131, 10.493, 19.872], [7.794, 3.159, 17.981], [7.927, 6.825, 19.56], [9.58, 9.64, 18.231], [7.812, 9.378, 21.839], [6.063, 10.492, 22.129], [9.564, 9.05, 23.65], [6.064, 3.804, 23.654], [9.49, 4.2, 18.393], [4.311, 6.653, 21.64], [0.991, 8.226, 17.811], [9.582, 7.997, 19.499], [1.096, 9.863, 15.093], [2.37, 2.82, 19.477], [4.313, 4.126, 21.84], [4.312, 7.904, 23.227], [6.009, 2.688, 19.659], [1.931, 1.715, 15.477], [7.813, 2.656, 23.228], [4.133, 6.726, 19.603], [2.475, 9.552, 18.454], [4.313, 9.376, 21.84], [2.604, 0.317, 20.028], [7.338, 5.48, 14.932], [4.125, 1.934, 19.434], [9.564, 10.491, 22.127], [0.817, 9.378, 21.84], [2.563, 5.241, 22.127], [7.812, 4.128, 21.838], [8.193, 0.458, 17.905], [2.577, 5.53, 19.904], [7.961, 5.686, 17.964], [0.333, 2.867, 17.756], [9.559, 0.23, 20.038], [9.563, 1.359, 23.6], [0.812, 6.652, 21.642], [2.745, 6.149, 16.034], [4.393, 10.292, 16.89], [7.121, 7.454, 15.834], [3.716, 6.224, 15.091], [8.484, 7.683, 15.809], [9.176, 8.612, 16.463], [9.121, 6.714, 15.056], [4.78, 3.664, 12.472], [0.814, 0.22, 18.101], [8.789, 4.006, 14.711], [10.026, 4.29, 14.817], [9.482, 2.81, 19.896], [5.989, 9.312, 19.2], [3.858, 0.706, 17.767], [4.737, 8.76, 18.907], [6.2, 4.552, 16.109], [1.501, 0.55, 15.284], [2.238, 3.814, 16.892], [5.66, 10.044, 16.564], [6.063, 5.65, 19.967], [0.872, 7.477, 15.637]]}, "structure_after_r2SCAN": {"cell_angstrom": [10.5, 10.5, 29.0], "elements": "O O O O Si O O Si O O O Si O O Si O O Si O O O O O O O O O O Si O Si O Si O O Si O Si O O O O Si O Si O O Si O O Si Si Si O O Si O O O O O Si Si O Si Si O Si Si Si O O O O O O O O O O Hf Hf Hf Hf Hf O Hf O O Hf Hf O O O O O O O O Hf O O O Hf Hf O Hf O O Hf Hf O Hf O O Hf O O O O O O Hf O O Hf Hf Hf O O Hf Hf Hf O Hf O O O O O O O O O B O B B O O O O O B O B O O O B Pm O O Pm", "tags": "01000010101100001000110010110110011101110110101010101000111111100011011021212121222121112212122222112212122111122221211112211211211122221111122111111111111111111111", "positions_angstrom": [[1.927, 1.31, 7.737], [7.884, 7.612, 11.976], [3.949, 4.829, 5.966], [0.362, 1.265, 5.616], [1.901, 1.433, 6.105], [4.692, 8.739, 5.482], [6.721, 5.675, 12.699], [2.369, 4.428, 6.096], [0.797, 1.301, 12.165], [0.579, 6.617, 7.54], [0.545, 6.486, 11.9], [5.096, 5.288, 12.741], [9.398, 4.539, 7.317], [5.057, 4.369, 8.167], [8.849, 8.543, 6.162], [2.846, 0.21, 5.59], [1.124, 9.055, 12.025], [0.757, 1.27, 8.854], [10.086, 7.746, 5.441], [2.122, 8.178, 5.961], [9.29, 10.064, 11.967], [8.82, 5.125, 11.651], [7.41, 8.107, 5.529], [7.438, 3.297, 8.542], [4.234, 8.934, 11.774], [5.612, 6.641, 6.776], [4.874, 7.827, 9.528], [2.437, 7.511, 10.383], [5.364, 5.053, 6.736], [0.592, 3.909, 11.976], [4.461, 2.565, 11.481], [6.166, 9.104, 7.6], [8.04, 3.655, 7.065], [2.874, 2.752, 11.292], [0.123, 5.145, 9.655], [8.862, 7.997, 9.29], [9.86, 1.13, 8.049], [0.334, 10.388, 11.531], [4.639, 1.078, 12.086], [0.786, 2.567, 9.797], [2.357, 2.89, 5.543], [8.002, 9.224, 9.911], [7.59, 6.078, 11.142], [6.804, 4.389, 6.255], [1.292, 2.612, 11.343], [1.598, 4.3, 7.552], [4.327, 5.51, 14.188], [5.981, 8.136, 6.292], [6.65, 9.978, 12.03], [1.528, 5.65, 5.341], [5.168, 10.216, 11.419], [9.491, 1.085, 6.462], [6.117, 3.896, 9.332], [8.904, 10.156, 6.01], [3.611, 9.394, 7.788], [0.962, 7.053, 6.023], [5.329, 2.728, 10.129], [10.352, 8.035, 9.926], [8.114, 6.624, 9.664], [0.737, 0.045, 9.94], [6.464, 5.055, 10.43], [7.968, 9.218, 11.527], [3.976, 7.603, 10.862], [8.875, 8.168, 7.736], [4.966, 9.235, 8.679], [0.256, 5.11, 8.055], [4.325, 6.257, 11.661], [10.377, 5.155, 11.253], [3.306, 9.262, 6.189], [0.994, 7.772, 11.03], [5.165, 10.388, 9.787], [8.444, 2.309, 6.242], [3.14, 7.826, 23.266], [5.034, 4.432, 17.406], [3.136, 2.577, 23.268], [7.67, 9.793, 18.86], [6.637, 10.266, 23.324], [3.063, 9.145, 19.458], [4.884, 2.616, 21.314], [10.166, 6.656, 19.695], [10.138, 6.455, 21.794], [4.888, 3.869, 22.898], [1.389, 9.118, 22.896], [6.724, 5.468, 17.752], [8.386, 9.119, 22.896], [5.491, 7.484, 17.371], [1.408, 7.913, 19.095], [4.937, 7.867, 14.291], [8.387, 2.619, 21.313], [1.388, 3.868, 22.897], [1.346, 2.86, 19.15], [3.138, 10.267, 23.328], [1.335, 5.342, 14.728], [1.389, 5.34, 21.508], [1.384, 2.618, 21.312], [3.138, 5.018, 23.326], [10.136, 7.823, 23.266], [8.385, 7.868, 21.311], [1.045, 6.748, 17.474], [5.684, 8.777, 15.88], [6.636, 7.825, 23.266], [10.138, 5.014, 23.319], [4.041, 10.06, 16.374], [3.14, 11.705, 21.799], [8.402, 2.787, 19.104], [6.637, 2.576, 23.268], [6.637, 6.455, 21.795], [6.593, 11.832, 19.507], [8.402, 4.298, 17.629], [8.497, 8.003, 19.251], [10.078, 10.743, 17.939], [8.387, 10.592, 21.508], [6.638, 11.705, 21.798], [10.138, 10.263, 23.319], [6.638, 5.017, 23.323], [10.085, 5.361, 18.054], [4.885, 7.866, 21.309], [1.543, 9.343, 17.543], [10.182, 9.134, 19.223], [1.59, 10.676, 14.914], [3.071, 3.859, 18.913], [4.887, 5.34, 21.509], [4.887, 9.117, 22.896], [6.622, 3.93, 19.323], [2.511, 2.508, 15.247], [8.388, 3.869, 22.897], [4.738, 7.911, 19.261], [3.057, 10.646, 18.163], [4.888, 10.59, 21.509], [3.192, 1.47, 19.674], [7.928, 6.434, 14.295], [4.848, 2.955, 18.996], [10.139, 11.705, 21.796], [1.391, 10.591, 21.51], [3.138, 6.454, 21.796], [8.387, 5.341, 21.507], [8.724, 1.591, 17.58], [3.173, 6.698, 19.568], [8.506, 6.84, 17.658], [0.939, 4.013, 17.418], [10.113, 1.394, 19.694], [10.138, 2.573, 23.269], [1.387, 7.866, 21.312], [3.185, 6.994, 15.68], [5.029, 11.112, 16.52], [7.582, 8.448, 15.16], [4.116, 6.82, 14.708], [8.934, 8.601, 15.485], [9.553, 9.467, 16.291], [9.679, 7.629, 14.798], [4.927, 3.705, 12.506], [1.364, 1.314, 17.795], [9.381, 4.983, 14.329], [10.637, 5.099, 14.492], [10.108, 3.973, 19.546], [6.529, 10.514, 19.019], [4.589, 1.624, 17.352], [5.316, 9.926, 18.789], [6.966, 5.735, 15.684], [2.028, 1.355, 15.078], [2.88, 4.637, 16.483], [6.202, 10.764, 15.983], [6.6, 6.826, 19.6], [1.288, 8.36, 15.587]]}, "notes_on_the_results": {"known_limit": "Where our DFT code holds a lanthanide's 4f shell in the core, it uses pslibrary's PAW files with an added f projector. That projector was set by agreement with VASP, so a repeat in VASP isn't wholly independent. "}, "run_times": ["melt and quench of 2 cells with the learned potential PET-MAD, 64 runs (164 atoms): 3,337 to 7,454 s each on 4 vCPUs (AMD EPYC).", "r²SCAN relaxation in our DFT code, 128 runs (164 atoms): 127 to 736 s each on 16 vCPUs (AMD EPYC, Intel Xeon).", "HSE06 single point in our DFT code, 4 runs (164 atoms): 388 to 731 s each on 16 vCPUs (AMD EPYC, Intel Xeon)."]}